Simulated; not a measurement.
{"series": "Reduction of Mn(III) with 2 × L, at a net charge of +1, to Mn(II), with no proton", "what_changes": "the ligand L", "about": "These values are gathered from the members' own records, and the series may have further members that aren't given here. A pair of members is compared in the methods that have both. The methods disagree on it if two put it in opposite orders, each by more than any stated margin, and it's otherwise too close to tell if one is within that margin. Signs are counted likewise. A percentage is null where the mean size is within the margin. Agreement between methods doesn't show that they're right.", "quantities": [{"quantity": "standard potential against the hydrogen electrode, in V, with 12 outer waters", "methods_and_checks": ["Single points in def2-TZVPD and SMD water, with any CCSD(T) in a local approximation (DLPNO) and near its basis limit, on B3LYP-D4's structures and vibrations of the lowest forms that a learned potential proposed, at 25 °C. Any CCSD(T) has ωB97M-V's outer waters. All methods share their arrangements, which scatter by about 6 kJ/mol a solute, so small differences between members may be chance. Against 76 potentials that were measured, or follow from measured constants, ωB97M-V's values with 12 outer waters were 0.20 V off on average (34% of their mean size), with a mean error of +0.12. The other methods' average misses were: PBE0-D3(BJ) 0.19, r²SCAN-D4 0.31, CCSD(T) 0.08 (on 12). Between like-charged cases that differ only in the ion or the ligand, the 104 changes were off by 35% of their measured mean size, and 96% of the 83 of 0.2 V or more had the right sign. Within one oxidation state, the 46 changes were off by 14% of their measured mean size, and 100% of the 35 of 0.2 V or more had the right sign. The check of ωB97M-V, whose marks were 0.3 V, 50% and 85%, was passed."], "members": [{"member": "chloride", "note": "[MnCl₂(H₂O)₄]⁺ + e⁻ ⇌ [MnCl₂(H₂O)₄].", "ωB97M-V": 1.67, "PBE0-D3(BJ)": 1.62, "r²SCAN-D4": 1.05}, {"member": "fluoride", "note": "[MnF₂(H₂O)₄]⁺ + e⁻ ⇌ [MnF₂(H₂O)₄].", "ωB97M-V": 1.03, "PBE0-D3(BJ)": 1.05, "r²SCAN-D4": 0.51}, {"member": "peroxide", "note": "[Mn(HO₂)₂(H₂O)₄]⁺ + e⁻ ⇌ [Mn(HO₂)₂(H₂O)₄].", "ωB97M-V": 0.52, "PBE0-D3(BJ)": 0.44, "r²SCAN-D4": -0.15}], "agreement": {"margin": 0.05, "all methods": {"on_each_member's_sign": {"agree": 2, "disagree": 1}, "on_each_pair's_order": {"agree": 3, "disagree": 0}}, "PBE0-D3(BJ) against ωB97M-V": {"on_each_member's_sign": {"agree": 3, "disagree": 0}, "on_each_pair's_order": {"agree": 3, "disagree": 0}, "mean_difference": -0.0367, "mean_absolute_difference_as_percent_of_the_mean_size": 4.7, "mean_absolute_difference_in_changes_between_members_as_percent_of_their_mean_size": 8.7}, "r²SCAN-D4 against ωB97M-V": {"on_each_member's_sign": {"agree": 2, "disagree": 1}, "on_each_pair's_order": {"agree": 3, "disagree": 0}, "mean_difference": -0.603, "mean_absolute_difference_as_percent_of_the_mean_size": 56.2, "mean_absolute_difference_in_changes_between_members_as_percent_of_their_mean_size": 13.0}}}, {"quantity": "standard potential against the hydrogen electrode, in V, with no outer waters", "methods_and_checks": ["Single points in def2-TZVPD and SMD water, with any CCSD(T) in a local approximation (DLPNO) and near its basis limit, on B3LYP-D4's structures and vibrations of the lowest forms that a learned potential proposed, at 25 °C. Each species' form was chosen by ωB97M-V, allowing for outer waters, and so needn't be its lowest without them, or in another method. Against 76 potentials that were measured, or follow from measured constants, ωB97M-V's values with no outer waters were 0.47 V off on average (83% of their mean size), with a mean error of +0.43. The other methods' average misses were: PBE0-D3(BJ) 0.36, r²SCAN-D4 0.27, LC-ωPBE-D3(BJ) 0.44, CCSD(T) 0.29 (on 12). Between like-charged cases that differ only in the ion or the ligand, the 104 changes were off by 29% of their measured mean size, and 99% of the 83 of 0.2 V or more had the right sign. Within one oxidation state, the 46 changes were off by 18% of their measured mean size, and 100% of the 35 of 0.2 V or more had the right sign. The check of ωB97M-V, whose marks were 0.3 V, 50% and 85%, was missed."], "members": [{"member": "chloride", "note": "[MnCl₂(H₂O)₄]⁺ + e⁻ ⇌ [MnCl₂(H₂O)₄].", "ωB97M-V": 1.78, "PBE0-D3(BJ)": 1.46, "r²SCAN-D4": 0.97, "LC-ωPBE-D3(BJ)": 1.57}, {"member": "fluoride", "note": "[MnF₂(H₂O)₄]⁺ + e⁻ ⇌ [MnF₂(H₂O)₄].", "ωB97M-V": 0.87, "PBE0-D3(BJ)": 0.63, "r²SCAN-D4": 0.13, "LC-ωPBE-D3(BJ)": 0.7}, {"member": "peroxide", "note": "[Mn(HO₂)₂(H₂O)₄]⁺ + e⁻ ⇌ [Mn(HO₂)₂(H₂O)₄].", "ωB97M-V": 0.54, "PBE0-D3(BJ)": 0.19, "r²SCAN-D4": -0.35, "LC-ωPBE-D3(BJ)": 0.3}], "agreement": {"margin": 0.05, "all methods": {"on_each_member's_sign": {"agree": 2, "disagree": 1}, "on_each_pair's_order": {"agree": 3, "disagree": 0}}, "PBE0-D3(BJ) against ωB97M-V": {"on_each_member's_sign": {"agree": 3, "disagree": 0}, "on_each_pair's_order": {"agree": 3, "disagree": 0}, "mean_difference": -0.303, "mean_absolute_difference_as_percent_of_the_mean_size": 28.5, "mean_absolute_difference_in_changes_between_members_as_percent_of_their_mean_size": 8.9}, "r²SCAN-D4 against ωB97M-V": {"on_each_member's_sign": {"agree": 2, "disagree": 1}, "on_each_pair's_order": {"agree": 3, "disagree": 0}, "mean_difference": -0.813, "mean_absolute_difference_as_percent_of_the_mean_size": 76.5, "mean_absolute_difference_in_changes_between_members_as_percent_of_their_mean_size": 12.1}, "LC-ωPBE-D3(BJ) against ωB97M-V": {"on_each_member's_sign": {"agree": 3, "disagree": 0}, "on_each_pair's_order": {"agree": 3, "disagree": 0}, "mean_difference": -0.207, "mean_absolute_difference_as_percent_of_the_mean_size": 19.4, "mean_absolute_difference_in_changes_between_members_as_percent_of_their_mean_size": 5.6}}}]}